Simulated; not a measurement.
{"formula": "BaRh2Ge4S6", "space_group": "Pbca", "property": "point defect", "of": {"defect": "Cl on S's site", "site": ["S", "8c", 0.0041, 0.5516, 0.0044]}, "method": {"name": "r²SCAN supercell at one k-point, searched from several starting structures in PBEsol, corrected for its size, and set against HSE06's band edges", "program": "VASP 6.6.1, with our DFT code for the band edges and the permittivity, and pydefect 0.10.1 for the correction"}, "notes": ["Charges from +1 to −1 were calculated, in a supercell of 104 atoms whose images lie 8.4 Å apart. There, at one mean-value k-point, away from Γ, VASP relaxed twelve defect structures with PBEsol, and then, with r²SCAN, the best at each charge that the defect held. A relaxation stops, often at its first step in the second functional, once it is predicted to gain under 4 meV more in the first or 8 meV in the second, and that gain is counted. One that runs out of steps may have up to 50 meV left. The size correction (after Kumagai and Oba) uses a static permittivity of 16.2 to 18.6 by axis. Of three sites it is on the one that is lowest at a charge of +1, by 0.63 and 1.24 eV in PBEsol. Its other charges were started only there, and on another site its levels may differ.", "Only the nearest neighbours are listed, so longer bonds may be left out.", "The remaining notes are on the crystal's structure and ground state.", "The gap in r²SCAN is typically 20 to 30% too narrow, by our tests."], "caution": "Some of these results are doubtful; see the notes after them.", "structure": {"cell": {"a": 5.93, "b": 29.333, "c": 5.989}, "sites": [["Ba", "4a", 0, 0, 0], ["Rh", "8c", 0.0126, 0.2005, 0.4953], ["Ge", "8c", 0.0815, 0.6234, 0.9187], ["Ge", "8c", 0.1101, 0.6841, 0.3799], ["S", "8c", 0.0041, 0.5516, 0.0044], ["S", "8c", 0.0119, 0.1135, 0.9625], ["S", "8c", 0.1258, 0.2233, 0.8813]], "relaxed_in": "r²SCAN", "starting_structure": "a measured one from the Crystallography Open Database"}, "values": {"host_band_gap_eV": 2.06, "stable_charges": null, "transition_levels": [{"charges": "+1/0", "above_valence_band_eV": null, "below_conduction_band_eV": null}], "formation_energy_with_fermi_level_at_valence_band_top_eV": {"+1": -0.11, "0": null}, "formation_energy_with_fermi_level_in_mid_gap_eV": 0.92, "growth_for_these_energies": {"favours_the_defect": "most", "chemical_potentials_from_elements_at_0_K_eV": {"Cl": -2.1, "S": -0.64}, "in_equilibrium_with": ["the phases into which the crystal would decompose, in its place", "elemental Ge", "solid BaGeS₃ from the Materials Project", "solid BaGe₂S₅ from the Materials Project", "solid Ba₄Ge₃S₉Cl₂"]}}, "ground_state": {"method": "r²SCAN", "program": "our DFT code", "energy_above_hull_meV_per_atom": 13, "magnetic_order": "none"}, "notes_on_the_results": {"notes": ["Aligned by the mean electrostatic potential, HSE06's valence-band top lies 0.27 eV below r²SCAN's, and its conduction-band bottom 0.20 eV above r²SCAN's, whose gap is 1.59 eV with the supercell's settings. Unless it is said below, a deep level stays put while those edges move, so its depth changes by that edge's shift.", "The level (+1/0) isn't settled: at a charge of 0, the search for a trapped electron found only one that has at most a quarter of its orbital on any one atom, and whose depth this method can't give. Such a carrier can still be a small polaron that one atom shares with its neighbours. By r²SCAN or r²SCAN+rVV10, with the self-interaction taken out, most that we examined had over two thirds of their orbital on seven atoms. Whatever that state's energy, the charges +1 and −1 cross 1.68 eV above the valence-band top and 0.38 eV below the conduction-band bottom, so the donor level is at least that deep.", "At a charge of +1, it has 1 Ge at 2.34 Å, where S had 1 Ge at 2.22 Å. At a charge of −1, it has 1 Ge at 2.63 Å and 1 S at 3.09 Å, where S had 1 Ge at 2.22 Å and 1 S at 3.03 Å.", "These energies put the crystal 13 meV per atom above its competing phases of other formulas, which is within the functional's error, so it is taken as level with them, which narrows the chemical potentials' range or fixes them.", "These further numbers aren't settled. A state at a charge of 0 isn't counted, since a carrier might trap itself more deeply. If it is counted, then by r²SCAN's own states, at +1, 0 and −1, the metastable (+1/0) lies 0.37 eV below the conduction-band bottom. At a charge of 0 the search for a trapped electron found one that is bound by 0.32 eV, but only 22% of it lies on its leading atom. The distortion that traps the electron costs 0.39 eV, so that its light would peak at 1.35 eV.", "Whether a charge more negative than 0 is stable isn't known, since that turns on an energy that this method can't give.", "These numbers aren't settled, and are only for information. The charges that came out stable are +1 and −1. With the Fermi level at the valence-band top, the formation energy came out at 1.93 eV or less at a charge of 0 and 3.25 eV at −1. A bound isn't a run's energy, but that of the next charge with a weakly bound carrier added. Counted from the valence-band top, the runs put the level (+1/−1) at 1.68 eV.", "Cl₂ is taken as no richer than at 1000 K and 1 bar, and all else is at 0 K. With the Fermi level less than 0.11 eV above the valence-band top its energy is below zero, so it would form until it had pushed the Fermi level back."], "on_the_method": {"known_error": "Twenty donors' levels were 0.15 eV from measured ones on average, but the seven deeper than 0.1 eV were 0.4 off and the worst 1.4; formation energies were 0.5 eV off for Schottky and Frenkel pairs, nearly all in halides, and a like calculation of neutral oxygen vacancies was 0.8 eV off."}}, "run_times": {"this_property": ["Our DFT code, r²SCAN single point (52 atoms, 18 k-points): 15 s on 16 vCPUs (AMD EPYC).", "Our DFT code, HSE06 single point with band energies (52 atoms, 9 k-points, bands at 2 k-points): 5.7 min on 32 vCPUs (AMD EPYC).", "Our DFT code, r²SCAN single point with band energies (52 atoms, 25 k-points, bands at 4 k-points): 20 s on 16 vCPUs (AMD EPYC).", "Our DFT code, r²SCAN DFPT Γ-point phonons, permittivity and Born charges with their ground state (52 atoms, 25 k-points, further k-points of its own for the field's response): 12 min on 16 vCPUs (AMD EPYC).", "pydefect, finite-size charge corrections, 30 runs: 3 to 12 s each on 4 vCPUs (AMD EPYC), summing to 2.7 min.", "Its runs, timed or not, include those on the perfect crystal, and any on an element, but not those behind its hull of competing phases."]}}